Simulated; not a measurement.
{"formula": "Li3PaO4", "space_group": "I4/mmm", "property": "refractive index and optical absorption", "method": {"name": "r²SCAN by independent particles, moved to HSE06's gap, without excitons, local fields, phonons or spin–orbit coupling", "program": "dft", "known_error": "In our tests on 54 crystals with direct gaps over 1.2 eV, it missed the refractive index measured below the gap by 3% on average, while Abbe numbers were about a quarter too high, and absorption near the edge was often only half the measured."}, "notes": ["If p, d or f levels of Pa form a band edge, spin–orbit coupling mixes them, which can brighten a weak or forbidden transition, though not one that parity forbids, and can shrink the spread between polarisations. r²SCAN misplaces the f levels of Pa, so the transitions from or to them are unreliable.", "The onsets share the error of HSE06's gap. In our three tests on gaps that end in an empty f level, HSE06 without spin–orbit coupling lay 0 to 1.1 eV above the measured optical gap.", "Coordinates of k are in the reciprocal axes of the conventional cell.", "The remaining notes are on the crystal's structure and ground state.", "Few compounds of Pa have been made, so a missing competing phase is likelier than usual.", "Where empty 5f levels set the gap, that in r²SCAN can be far narrower than a hybrid functional's, and we haven't tested it against measurement.", "With spin–orbit coupling a gap in r²SCAN is usually too narrow, so it needn't be nearer the real one than the gap without."], "caution": "Some of these results are doubtful; see the notes after them.", "values": {"refractive_index_at_long_wavelengths": 1.89, "electronic_permittivity": 3.59, "refractive_index_at_589_nm": 1.92, "refractive_index_at_589_nm_by_polarisation": {"across c": 1.89, "along c": 1.98}, "birefringence_at_long_wavelengths": 0.084, "birefringence_at_589_nm": 0.085, "abbe_number": 45, "onset_of_direct_absorption_at_1_per_μm_eV": 5.68, "onset_above_band_gap_eV": 0.66, "onset_of_direct_absorption_at_10_per_μm_eV": 5.93, "direct_absorption_at_589_nm_per_μm": 0, "efficiency_of_an_ideal_solar_cell_0.5_μm_thick_by_direct_absorption_percent": 0.0}, "structure": {"cell": {"a": 4.51, "c": 8.389}, "sites": [["Li", "2a", 0, 0, 0], ["Li", "4d", 0, 0.5, 0.25], ["Pa", "2b", 0, 0, 0.5], ["O", "4c", 0, 0.5, 0], ["O", "4e", 0, 0, 0.2564]], "relaxed_in": "r²SCAN", "starting_structure": "a calculated one, made by putting other elements into a structure from the Materials Project or the Crystallography Open Database and relaxing it with the learned potential PET-OMat"}, "ground_state": {"method": "r²SCAN", "program": "dft", "energy_above_hull_meV_per_atom": 0, "magnetic_order": "none"}, "notes_on_the_results": {"notes": ["Every transition is moved up by 1.70 eV, which makes the least direct gap 5.17 eV, as in HSE06. The band gap in HSE06 is 5.01 eV, and without phonons nothing is absorbed between the two.", "The transition across r²SCAN's least direct gap, at the zone-boundary point k = (0, 0, 1), is forbidden or nearly so: its Kane energy 2|p|²/m is under 0.01 eV. The first transition at that point whose mean Kane energy is 1 eV or more lies 2.73 eV higher.", "Direct absorption that is under 1 per μm, but can still matter in a thick piece, begins at the least direct gap of 5.17 eV.", "Some polarisation reaches 1 per μm at 5.66 eV, and at 5.80 eV all of them do, a spread of 0.14 eV. By axis, it is first reached at 5.80 eV across c and 5.66 eV along c.", "Up to 12 eV, the mean ε₂, smoothed by 0.1 eV, has 6 peaks, of which the lowest in energy and the most prominent are 0.70 at 6.0 eV, 2.7 at 6.8 eV, 5.1 at 9.7 eV and 5.1 at 11.6 eV.", "Spin–orbit coupling, which is left out, narrows the least direct gap by 0.19 eV, and may move the onsets by as much."]}, "run_times": {"this_property": ["HSE06 single point with band energies (8 atoms, 75 k-points, bands at 4 k-points): 19 s on 16 vCPUs (AMD EPYC).", "r²SCAN single point with independent-particle optics (8 atoms, 200 k-points, 100-point k-mesh for the optics, 56 bands, k·p interpolation between the k-points): 16 s on 4 vCPUs (AMD EPYC).", "r²SCAN single point with independent-particle optics (8 atoms, 200 k-points, 1 k-point for the optics, 25 empty bands): 4 s on 4 vCPUs (AMD EPYC).", "Together these used 6.4 vCPU-minutes."]}}